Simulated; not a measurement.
{"formula": "Mg4ZnSe5", "space_group": "R3m", "property": "point defect", "of": {"defect": "Li on Mg's site", "site": ["Mg", "3a", 0, 0, 0.1979]}, "method": {"name": "HSE06 supercell at one k-point, with the atoms held where r²SCAN+rVV10 left them after a search in PBEsol, and corrected for its size", "program": "VASP 6.6.1, with our DFT code for the band gap and the permittivities, and pydefect 0.10.1 for the correction", "known_error": "Only two deep acceptors' levels were checked, which were 0.06 and 0.13 eV deeper than measured; it binds localised holes less deeply than our study in r²SCAN, by up to 2 eV in the widest gaps."}, "notes": ["Charges from +1 to −1 were calculated, in a supercell of 70 atoms whose images lie 11.0 Å apart. There, at one mean-value k-point, away from Γ, VASP relaxed 13 defect structures with PBEsol, and then, with r²SCAN+rVV10, the best at each charge that the defect held. A relaxation stops, often at its first step in the second functional, once it is predicted to gain under 4 meV more in the first or 8 meV in the second, and that gain is counted. One that runs out of steps may have up to 50 meV left. The size correction (after Kumagai and Oba) uses a static permittivity of 7.0 to 7.3 by axis. Of three sites it is on the one that is lowest at a charge of −1, by 0.01 and 0.02 eV in PBEsol. Its other charges were started only there, and on another site its levels may differ. Of the four sites that Mg has, only three were calculated.", "The remaining notes are on the crystal's structure and ground state.", "The gap in r²SCAN+rVV10 is typically 20 to 30% too narrow, by our tests."], "caution": "Some of these results are doubtful; see the notes after them.", "values": {"stable_charges": null, "transition_levels": null}, "structure": {"cell": {"a": 4.146, "c": 50.966}, "sites": [["Mg", "3a", 0, 0, 0], ["Mg", "3a", 0, 0, 0.1979], ["Mg", "3a", 0, 0, 0.4011], ["Mg", "3a", 0, 0, 0.5989], ["Zn", "3a", 0, 0, 0.7994], ["Se", "3a", 0, 0, 0.1475], ["Se", "3a", 0, 0, 0.3508], ["Se", "3a", 0, 0, 0.5486], ["Se", "3a", 0, 0, 0.7514], ["Se", "3a", 0, 0, 0.9497]], "relaxed_in": "r²SCAN+rVV10", "starting_structure": "a calculated one from the Alexandria database"}, "ground_state": {"method": "r²SCAN+rVV10", "program": "our DFT code", "energy_above_hull_meV_per_atom": 30, "magnetic_order": "none"}, "notes_on_the_results": {"notes": ["VASP then ran HSE06 on four of the defect's structures and on the perfect cell, with the atoms held. Those are the states that were stable in r²SCAN or might become so, and the hybrid hasn't tested any other charge. The valence-band top is the perfect cell's highest level, moved by r²SCAN's step from its k-point to the true top, and the gap of 3.0 eV is HSE06's by our DFT code.", "Its levels in HSE06 aren't settled, since not every run finished soundly.", "Counting from the valence-band top, the study from r²SCAN+rVV10's energies, in the same gap, has (0/−1) at 0.80 eV. That study's energy at a charge of 0 isn't plain r²SCAN's, whose self-interaction tends to spread a carrier. The trapped hole's energy is taken from its orbital, as calculated in the same structure without that carrier.", "These further numbers aren't settled. By HSE06's own states, at +1, 0 and −1, (+1/0) lies 0.30 eV above the valence-band top, and (0/−1) lies 0.32 eV above the valence-band top."]}, "run_times": {"this_property": ["Our DFT code, r²SCAN single point, 2 runs (10 atoms): 6 s (49 k-points) and 10 s (196 k-points) on 4 vCPUs (AMD EPYC 9R45).", "Our DFT code, r²SCAN single point with band energies, 3 runs (10 atoms): from 6 s (49 k-points, bands at 3 k-points) to 13 s (49 k-points, bands at 28 k-points) on 4 vCPUs, summing to 28 s.", "Our DFT code, HSE06 single point (10 atoms, 49 k-points): 31 s on 16 vCPUs (Intel Xeon).", "Our DFT code, r²SCAN DFPT Γ-point phonons, permittivity and Born charges with their ground state (10 atoms, 100 k-points, further k-points of its own for the field's response): 3.6 min on 4 vCPUs (Intel Xeon).", "pydefect, finite-size charge corrections, 18 runs: 2 to 5 s each on 4 vCPUs (AMD EPYC), summing to 46 s.", "Its runs, timed or not, include those on the perfect crystal, and the semilocal search for the defect's structures."]}}